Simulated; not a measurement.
{"formula": "LiRhF5", "space_group": "C2/c", "property": "refractive index and optical absorption", "method": {"name": "r²SCAN by independent particles, moved to HSE06's gap, without excitons, local fields, phonons or spin–orbit coupling", "program": "dft", "known_error": "We have no test on magnets, and in our tests on 54 other crystals with direct gaps over 1.2 eV, it missed the refractive index measured below the gap by 3% on average."}, "notes": ["The onsets share the error of HSE06's gap. In our one test on a magnet of a 4d or 5d metal HSE06's gap was about 2 eV wider than the measured one, and in 44 magnetic insulators of 3d metals it missed by 0.7 eV on average.", "The remaining notes are on the crystal's structure and ground state.", "r²SCAN can choose the wrong magnetic order, or give one to a crystal that really has none."], "caution": "Some of these results are doubtful; see the notes after them.", "structure": {"cell": {"a": 8.286, "b": 6.382, "c": 7.401, "beta": 116.57}, "sites": [["Li", "4e", 0, 0.4813, 0.25], ["Rh", "4a", 0, 0, 0], ["F", "4e", 0, 0.8913, 0.25], ["F", "8f", 0.0362, 0.2851, 0.4589], ["F", "8f", 0.2493, 0.4544, 0.8597]], "relaxed_in": "r²SCAN", "starting_structure": "a calculated one from the Alexandria database"}, "values": {"refractive_index_at_long_wavelengths": 1.75, "electronic_permittivity": 3.06, "refractive_index_at_589_nm": 1.84, "refractive_index_at_589_nm_by_polarisation": {"at 14° from c": 1.8, "along b": 1.84, "at 41° from a": 1.87}, "birefringence_at_long_wavelengths": 0.047, "birefringence_at_589_nm": 0.069, "abbe_number": null, "onset_of_direct_absorption_at_1_per_μm_eV": 2.48, "onset_above_band_gap_eV": 0.02, "onset_of_direct_absorption_at_10_per_μm_eV": 3.87, "direct_absorption_at_589_nm_per_μm": 0, "efficiency_of_an_ideal_solar_cell_0.5_μm_thick_by_direct_absorption_percent": 11.3}, "ground_state": {"method": "r²SCAN", "program": "dft", "energy_above_hull_meV_per_atom": 18, "magnetic_order": "antiferromagnetic"}, "notes_on_the_results": {"notes": ["Every transition is moved up by 1.80 eV, which makes the least direct gap 2.47 eV, as in HSE06. That is also its band gap, to within 0.02 eV.", "The transition across r²SCAN's least direct gap is forbidden or nearly so: its Kane energy 2|p|²/m is under 0.01 eV. No transition at that point up to 3.0 eV higher has a mean Kane energy of 1 eV.", "Some polarisation reaches 1 per μm at 2.47 eV, and at 2.59 eV all of them do, a spread of 0.12 eV. The first polarisation lies at 45° from a and the last at 16° from c, 87° apart.", "Up to 9 eV, the mean ε₂, smoothed by 0.1 eV, has 5 peaks, of which the lowest in energy and the most prominent are 0.69 at 2.6 eV, 1.5 at 4.2 eV, 3.9 at 5.0 eV and 2.9 at 8.0 eV.", "The mean index rises by 0.2152 from 656 to 486 nm, for an Abbe number of 3.9, which doesn't count, since the crystal absorbs at or near those wavelengths.", "Sunlight (AM1.5G) offers 6.7 mA/cm² above the band gap of 2.46 eV, of which a film 500 nm thick on a mirror, with no reflection at its front, absorbs 5.7. With only the radiative loss of a perfect absorber with that gap, a film's efficiency would be 11.3%. That is as uncertain as the absorption near the edge.", "The shift exceeds the gap that it corrects, so the strength of the absorption near the edge is uncertain. Where that absorption is strong, the index is uncertain too, even at long wavelengths. In a magnet one shift for all transitions is crude, and those within an ion's own shell, which colour many such crystals, are missing.", "The remaining notes are on the crystal's structure and ground state.", "The crystal's relaxation moved far from the starting structure.", "Without a U, the gap in r²SCAN of a compound with moments on an open d shell can be several times too narrow.", "The ground state leaves out spin–orbit coupling, which is strong on Rh, and can change or remove the moments, and with them the order and any gap."]}, "run_times": {"this_property": ["HSE06 single point with band energies (28 atoms, 24 k-points, bands at 6 k-points, spin-polarised): 1.8 min on 16 vCPUs (Intel Xeon).", "r²SCAN single point with independent-particle optics (28 atoms, 120 k-points, 60-point k-mesh for the optics, 208 bands, k·p interpolation between the k-points, spin-polarised): 70 s on 16 vCPUs (AMD EPYC).", "r²SCAN single point with independent-particle optics (28 atoms, 120 k-points, 1 k-point for the optics, 56 empty bands, spin-polarised): 41 s on 16 vCPUs (Intel Xeon).", "Together these used 58 vCPU-minutes."]}}